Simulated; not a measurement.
{"formula": "SrIn6Sn2", "space_group": "P-3m1", "property": "Bader charges", "method": {"name": "r²SCAN, with Bader's analysis of the density", "program": "our DFT code", "known_error": "In our tests on over 100 crystals, our DFT code's and VASP's mean charges of an element differed by 0.01 e in the median, and by about 0.3 e at most, in perchlorates, where our DFT code's match a calculation with all the electrons."}, "notes": ["Sites are numbered by element in the order of the structure's list, and are given only where an element's atoms differ by 0.05 e or more.", "A Bader charge is not an oxidation state: in a salt it's usually smaller, and in an alloy it also counts how the atoms share the space.", "Our own script averages the atoms' charges, and gives any maximum of the density on a bond between two like atoms of a non-metal or metalloid to those atoms.", "Electrons between the atoms, as in an electride, count as an atom's unless the density has a maximum there.", "The values leave out spin–orbit coupling.", "The remaining notes are on the crystal's structure and ground state.", "r²SCAN puts grey tin, the reference for Sn, about 0.1 eV per atom too far below white tin, the metal (against the real difference in Mehl et al., arXiv:2010.07168). So a metal's formation energy can be about 0.1 eV too high for each Sn atom, as our fit to measured intermetallics also finds, with a wide scatter. That changes its energy above the hull only where elemental Sn is a competing phase."], "structure": {"cell": {"a": 5.389, "c": 9.906}, "sites": [["Sr", "1a", 0, 0, 0], ["In", "2c", 0, 0, 0.3486], ["In", "2d", "1/3", "2/3", 0.1918], ["In", "2d", "1/3", "2/3", 0.5115], ["Sn", "2d", "1/3", "2/3", 0.813]], "relaxed_in": "r²SCAN", "starting_structure": "a calculated one from the Alexandria database"}, "values": {"mean_charges_e": {"Sr": 1.36, "In": -0.05, "Sn": -0.53}, "charges_of_unlike_sites_e": {"In1": -0.01, "In2": -0.08, "In3": -0.06}, "mean_basin_volumes_Å3": {"Sr": 20.8, "In": 27.0, "Sn": 33.2}}, "ground_state": {"method": "r²SCAN", "program": "our DFT code", "energy_above_hull_meV_per_atom": 58, "magnetic_order": "none"}, "run_times": {"this_property": ["Our DFT code, r²SCAN single point with Bader charges (9 atoms, 405 k-points): 24 s on 4 vCPUs (AMD EPYC)."]}}